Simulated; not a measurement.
{"formula": "CdTeO3", "space_group": "Pnma", "property": "relaxed structure and ground state", "method": {"name": "r²SCANh", "program": "dft", "in_general": "The crystal is relaxed with density functional theory in a plane-wave PAW code, using r²SCANh, a hybrid of r²SCAN with a tenth of exact exchange, with spin. DFT starts from a learned potential's guess (PET-MAD or PET-OMat) where that lies near the starting structure, and from the starting structure too where the guess goes far. A few collinear magnetic orders are tried wherever a moment survives, and the relaxation keeps the starting symmetry unless such an order lowers it. All this is at 0 K, for perfectly ordered crystals, without zero-point energy, spin–orbit coupling, a Hubbard U or long-range dispersion forces. Here r²SCAN relaxes each crystal first and searches its magnetic orders. r²SCANh then relaxes it again on a coarser k-mesh, and its energy is corrected to the usual mesh by the change that r²SCAN shows between the two. That leaves an error of about 2 meV per atom in an insulator, and up to 20 in a metal. Where both functionals give a crystal no moments and a gap of over 0.15 eV, and r²SCAN shows that the coarser mesh displaces its structure, that is corrected in the same way."}, "structure": {"cell": {"a": 7.487, "b": 14.534, "c": 11.054}, "sites": [["Cd", "8d", 0.0335, 0.0009, 0.2332], ["Cd", "8d", 0.2167, 0.1328, 0.9776], ["Te", "4c", 0.1931, 0.25, 0.2309], ["Te", "4c", 0.4213, 0.25, 0.7295], ["Te", "8d", 0.1959, 0.0848, 0.5008], ["O", "4c", 0.1519, 0.25, 0.8523], ["O", "4c", 0.3467, 0.25, 0.0972], ["O", "8d", 0.0218, 0.6505, 0.3319], ["O", "8d", 0.0574, 0.152, 0.1715], ["O", "8d", 0.0822, 0.5954, 0.0765], ["O", "8d", 0.1359, 0.5203, 0.5911], ["O", "8d", 0.2346, 0.509, 0.8684]], "relaxed_in": "r²SCANh", "starting_structure": "a measured one from the Crystallography Open Database", "before_relaxation": {"space_group": "Pnma", "cell": {"a": 7.458, "b": 14.522, "c": 11.046}, "sites": [["Cd", "8d", 0.0352, 0.0007, 0.2329], ["Cd", "8d", 0.2169, 0.133, 0.98], ["Te", "4c", 0.1909, 0.25, 0.2336], ["Te", "4c", 0.4254, 0.25, 0.7301], ["Te", "8d", 0.194, 0.085, 0.5002], ["O", "4c", 0.16, 0.25, 0.8448], ["O", "4c", 0.3478, 0.25, 0.0982], ["O", "8d", 0.0145, 0.6492, 0.3335], ["O", "8d", 0.0596, 0.1525, 0.1743], ["O", "8d", 0.0875, 0.5951, 0.074], ["O", "8d", 0.1376, 0.5192, 0.5932], ["O", "8d", 0.2314, 0.508, 0.8686]]}}, "values": {"volume_Å3_per_atom": 15.04, "density_g_per_cm3": 6.36, "formation_energy_eV_per_atom": -1.226, "band_gap_eV": 3.79, "least_direct_gap_eV": 3.88, "magnetic_order": "none"}, "measured": ["Measured at 293 K: a = 7.458 Å, b = 14.522 Å and c = 11.046 Å (Poupon et al., Dalton Transactions, 2017; COD 7041643). The relaxed volume is 0.5% larger. In the measured cell, the relaxed fractional coordinates put every atom within 0.11 Å of its measured place."], "notes_on_the_results": {"notes": ["Relaxed CdTeO₃: space group Pnma, 80 atoms in the primitive cell, 15.04 Å³ per atom, 6.36 g/cm³", "Neighbours: Cd1 has 7 O (6 at 2.26 to 2.46 and 1 at 2.94 Å). Cd2 has 7 O at 2.25 to 2.55 Å. Te1 and Te3 have 3 O at 1.87 to 1.90 Å [TeO₃ trigonal pyramid]. Te2 has 4 O (2 at 1.89, 1 at 1.95 and 1 at 2.43 Å) [TeO₃ trigonal pyramid]. O1 has 2 Te at 1.95 and 2.43 Å and 2 Cd at 2.25 Å. O2, O3, O4 and O5 have 1 Te at 1.87 to 1.89 Å and 2 Cd at 2.26 to 2.55 Å. O6 has 1 Te at 1.88 Å and 3 Cd (2 at 2.34 and 1 at 2.94 Å). O7 has 1 Te at 1.90 Å and 3 Cd (1 at 2.29, 1 at 2.30 and 1 at 2.39 Å). The shortest Cd–Cd distance is 3.41 Å.", "Formation energy: −1.226 eV per atom, from hcp Cd (space group P6_3/mmc), trigonal Te (space group P3_121) and O₂ molecules.", "Magnetism: no moments.", "r²SCAN had relaxed the crystal to 15.12 Å³ per atom.", "Band gap (r²SCANh): 3.79 eV, indirect, from Γ to a point near k = (0.28, 0, 0). At their nearest, the two edges' k-points lie 0.24 Å⁻¹ apart. The least direct gap is 3.88 eV, at a point near k = (0.19, 0, 0). On this structure r²SCAN's gap is 3.09 eV, and its least direct gap is 3.18 eV. Here k is in the reciprocal axes of the conventional cell."]}, "run_times": {"this_calculation": ["The learned potential PET-MAD, first guess at the structure, which DFT may not use (80 atoms): 26 s on 4 vCPUs (AMD EPYC).", "r²SCAN single point, 3 runs (80 atoms): from 27 s to 43 s (both of those: 36 k-points) on 16 vCPUs (AMD EPYC), summing to 99 s.", "r²SCAN single point (80 atoms, 4 k-points): 32 s on 4 vCPUs (AMD EPYC).", "r²SCAN relaxation (80 atoms, 12 k-points, 8 steps): 41 s on 16 vCPUs (AMD EPYC).", "r²SCANh relaxation (80 atoms, 4 k-points, 7 steps): 2.6 min on 32 vCPUs (AMD EPYC).", "r²SCAN single point with band energies, 4 runs (80 atoms, 12 k-points): from 24 s (bands at 8 k-points) to 95 s (bands at 53 k-points) on 16 vCPUs, summing to 3.2 min.", "r²SCANh single point with band energies (80 atoms, 4 k-points, bands at 3 k-points): 65 s on 32 vCPUs (AMD EPYC).", "Together these used 3.5 vCPU-hours."]}}